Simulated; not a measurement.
{"material": "amorphous Hf₇₄Mg₂₆ oxide", "family": "amorphous high-κ oxides", "design": {"base": "Hf", "second": "Mg", "second_percent": 26, "third": null, "third_percent": 0, "fourth": null, "fourth_percent": 0, "nitrogen": 0}, "nominal_atomic_percent": {"Hf": 27.01, "Mg": 9.49, "O": 63.5}, "method": "One cell of this glass, which learned potentials quenched from the melt and DFT then relaxed. One cell's values scatter about the glass's. Springs kept the hot anions from pairing. So fast a quench leaves more disorder than a real glass has, and the composition may really crystallise or unmix. VASP then calculated the cells in r²SCAN+rVV10 at one k-point, without spin. A cell counts as relaxed if no force is over 0.15 eV/Å. A learned potential proposes how the ions follow a strain or a field, and directions in which it slides are pinned. That can leave one cell's modulus a fifth too high. The moduli are Voigt's averages, an upper bound. Neighbours are counted within 1.32 times the cation's usual distance to its three nearest anions, and their means are over the cations. The mean bond length averages each kind of bond's median. The formation energy is from the elements' crystals and molecules, whose runs had their own cutoff and k-meshes, with no correction. The electrons' responses are plain r²SCAN's. The spectrum is of independent electrons on a finer mesh, with the empty bands raised by HSE06's shift. Tauc's line is fitted where α is 30,000 to 200,000 per cm, and no gap is given where it ends well below the cells' lowest transitions. The index is at 633 nm, from ε∞ in a finite field, with that spectrum's dispersion.", "check_against_measurements": {"summary": "Against measurements on dense films and bulk glasses of oxides and oxynitrides, this method's mean error, and its root-mean-square error in a change, were: density 1% low and 5% (45 cases); Young's modulus 18% low and 21% (29 cases); index 1% high and 3% (34 cases); dielectric constant κ 3% low and 37% (76 cases); Tauc gap 13% low and 23% (31 cases, and 1 with no value). Over amorphous materials of all sorts, they were 1% high and 2% for 50 bond lengths, and 1% high and 13% for 53 coordination numbers. No formation energy or thermal conductivity was compared.", "properties": {"density": {"bar": "met", "least_change_taken_as_resolved": "12%"}, "Young's modulus": {"bar": "missed, with an error in a change of 21% (23% among films), against a bar of 11% and 64% for predicting no change", "least_change_taken_as_resolved": "26%"}, "refractive index": {"bar": "missed, with an error in a change of 4.1% among films, against a bar of 3.5% and 19% for predicting no change", "least_change_taken_as_resolved": "7%"}, "dielectric constant κ": {"bar": "missed, with an error in a change of 37% (45% among films), against a bar of 15% and 90% for predicting no change", "least_change_taken_as_resolved": "57%"}, "Tauc gap": {"bar": "missed, with an error in a change of 23%, against a bar of 9% and 39% for predicting no change", "least_change_taken_as_resolved": "26%"}, "mean bond length": {"bar": "missed, with an error in a change of 2.7% among films, against a bar of 2% and 22% for predicting no change", "least_change_taken_as_resolved": "4%"}, "mean coordination number": {"bar": "missed, with an error in a change of 13% (15% among films), against a bar of 10% and 69% for predicting no change", "least_change_taken_as_resolved": "17%"}}}, "atoms_in_the_cell": {"Hf": 27, "Mg": 9, "O": 63}, "density_g_per_cm3": 8.34, "youngs_modulus_gpa": 160.509, "mean_coordination": 6.111, "mean_bond_length_angstrom": 2.104, "formation_energy_ev_per_atom": -3.588, "static_dielectric_constant": 17.96, "refractive_index": 2.012, "tauc_gap_ev": 5.691, "bulk_modulus_gpa": 141.677, "shear_modulus_gpa": 61.208, "electronic_dielectric_constant": 3.939, "hse06_gap_between_levels_at_gamma_ev": 5.394, "failures": [], "structure_from_the_learned_potential": {"cubic_cell_side_angstrom": 10.661, "positions_angstrom": {"Hf": [[3.763, 0.694, 7.358], [9.023, 5.425, 3.027], [9.035, 2.441, 9.033], [8.8, 7.547, 5.567], [9.954, 5.903, 0.176], [0.851, 5.366, 5.846], [3.924, 8.481, 4.709], [6.239, 9.533, 7.673], [6.225, 3.561, 3.985], [6.643, 2.35, 7.12], [8.452, 8.687, 2.453], [0.715, 2.767, 2.884], [1.034, 2.128, 6.364], [1.106, 10.639, 8.87], [3.032, 3.625, 8.407], [3.685, 4.669, 1.403], [1.221, 7.057, 3.065], [0.605, 10.031, 5.003], [0.087, 7.661, 8.257], [6.788, 4.334, 0.115], [5.703, 5.716, 6.992], [5.332, 9.808, 1.963], [5.697, 7.544, 10.153], [2.41, 8.165, 0.211], [3.384, 7.478, 7.729], [8.178, 1.293, 1.798], [5.338, 1.454, 10.245]], "Mg": [[6.067, 6.619, 2.483], [8.42, 10.139, 10.06], [9.111, 10.353, 7.045], [3.479, 1.38, 3.194], [0.544, 10.32, 1.515], [8.473, 5.393, 8.042], [2.498, 1.941, 0.419], [6.142, 0.52, 4.574], [9.069, 2.544, 4.986]], "O": [[9.547, 1.855, 3.138], [5.602, 0.607, 6.484], [4.826, 2.458, 8.262], [9.998, 9.622, 8.836], [4.401, 8.812, 0.49], [3.026, 2.362, 6.467], [10.006, 7.148, 1.906], [1.643, 6.741, 7.112], [5.237, 1.989, 3.609], [6.611, 5.377, 8.938], [4.068, 9.301, 6.683], [5.446, 5.886, 0.676], [1.621, 8.748, 2.044], [1.751, 0.114, 6.816], [0.881, 6.938, 10.1], [4.88, 8.007, 3.075], [7.81, 7.074, 3.7], [2.604, 3.905, 10.35], [1.688, 10.103, 10.649], [0.909, 1.548, 1.396], [5.141, 4.902, 2.994], [6.64, 0.329, 0.607], [4.411, 10.298, 3.844], [1.271, 3.961, 7.366], [9.096, 1.378, 0.025], [9.906, 6.253, 6.917], [1.974, 8.765, 8.588], [7.652, 9.159, 6.242], [10.594, 4.537, 2.067], [10.064, 0.874, 5.768], [9.153, 6.877, 9.322], [5.801, 3.962, 6.004], [7.284, 3.059, 1.838], [9.311, 9.927, 1.221], [0.265, 3.457, 4.975], [2.636, 1.452, 9.077], [1.566, 1.082, 4.164], [7.081, 8.921, 9.37], [2.5, 6.357, 1.598], [7.482, 6.366, 6.452], [4.101, 0.827, 1.182], [4.458, 6.895, 5.841], [7.292, 1.943, 5.231], [4.994, 3.353, 0.382], [9.22, 4.268, 9.845], [10.259, 6.37, 4.412], [0.06, 1.671, 8.21], [7.802, 0.732, 8.076], [8.171, 4.207, 4.244], [7.21, 10.328, 3.039], [3.686, 7.07, 9.67], [4.906, 10.587, 8.929], [2.069, 5.765, 4.361], [2.73, 3.184, 2.412], [8.407, 3.407, 7.301], [9.816, 9.128, 3.942], [6.797, 8.227, 1.324], [5.488, 7.641, 8.047], [6.987, 2.652, 9.569], [3.857, 5.302, 7.825], [10.329, 8.782, 6.448], [8.064, 5.608, 1.225], [1.94, 8.489, 4.571]]}}, "structure_relaxed_by_dft": {"cubic_cell_side_angstrom": 10.638, "positions_angstrom": {"Hf": [[3.75, 0.675, 7.336], [8.989, 5.406, 3.013], [9.019, 2.44, 9.011], [8.786, 7.533, 5.542], [9.939, 5.896, 0.176], [0.846, 5.358, 5.832], [3.91, 8.452, 4.696], [6.225, 9.509, 7.653], [6.212, 3.546, 3.977], [6.621, 2.342, 7.099], [8.427, 8.659, 2.439], [0.724, 2.773, 2.882], [1.032, 2.12, 6.338], [1.106, 10.615, 8.853], [3.027, 3.612, 8.38], [3.682, 4.672, 1.396], [1.204, 7.044, 3.054], [0.598, 10.002, 4.997], [0.087, 7.649, 8.24], [6.767, 4.315, 0.12], [5.692, 5.705, 6.979], [5.311, 9.794, 1.957], [5.697, 7.513, 10.127], [2.417, 8.147, 0.215], [3.375, 7.457, 7.713], [8.159, 1.274, 1.803], [5.315, 1.448, 10.221]], "Mg": [[6.057, 6.603, 2.48], [8.395, 10.135, 10.033], [9.087, 10.331, 7.031], [3.468, 1.379, 3.197], [0.54, 10.31, 1.502], [8.455, 5.383, 8.023], [2.496, 1.955, 0.43], [6.127, 0.509, 4.559], [9.048, 2.529, 4.968]], "O": [[9.532, 1.847, 3.128], [5.591, 0.602, 6.466], [4.817, 2.452, 8.247], [9.976, 9.605, 8.821], [4.392, 8.79, 0.488], [3.026, 2.356, 6.456], [9.96, 7.141, 1.893], [1.636, 6.715, 7.108], [5.235, 1.97, 3.58], [6.598, 5.385, 8.935], [4.066, 9.28, 6.656], [5.423, 5.86, 0.687], [1.605, 8.74, 2.052], [1.743, 0.104, 6.796], [0.885, 6.925, 10.073], [4.873, 7.988, 3.061], [7.784, 7.051, 3.685], [2.604, 3.906, 10.328], [1.682, 10.075, 10.629], [0.903, 1.555, 1.387], [5.129, 4.894, 3.001], [6.622, 0.327, 0.6], [4.389, 10.271, 3.842], [1.267, 3.948, 7.348], [9.066, 1.383, 0.028], [9.881, 6.244, 6.896], [1.978, 8.754, 8.565], [7.64, 9.138, 6.225], [10.588, 4.548, 2.065], [10.032, 0.876, 5.756], [9.134, 6.862, 9.292], [5.783, 3.946, 5.996], [7.271, 3.055, 1.846], [9.287, 9.914, 1.218], [0.265, 3.456, 4.955], [2.64, 1.446, 9.067], [1.565, 1.096, 4.173], [7.071, 8.904, 9.35], [2.495, 6.359, 1.587], [7.464, 6.348, 6.418], [4.085, 0.815, 1.185], [4.453, 6.874, 5.829], [7.275, 1.929, 5.212], [4.98, 3.335, 0.398], [9.215, 4.261, 9.82], [10.235, 6.349, 4.392], [0.064, 1.664, 8.191], [7.785, 0.726, 8.066], [8.155, 4.195, 4.244], [7.187, 10.298, 3.03], [3.687, 7.047, 9.648], [4.9, 10.56, 8.903], [2.075, 5.76, 4.355], [2.731, 3.179, 2.406], [8.384, 3.405, 7.285], [9.774, 9.089, 3.95], [6.783, 8.195, 1.305], [5.48, 7.623, 8.027], [6.968, 2.643, 9.542], [3.853, 5.292, 7.819], [10.308, 8.767, 6.437], [8.039, 5.593, 1.211], [1.924, 8.465, 4.567]]}}, "run_times": ["melt and quench on the learned potential PET-MAD-S 1.6 (with VASP's single points, to correct its pressure), 6 runs (99 to 101 atoms): 6,203 to 7,441 s each on 4 vCPUs (AMD EPYC).", "r²SCAN+rVV10 relaxation in VASP, 6 runs (99 to 101 atoms): 332 to 717 s each on 16 vCPUs (AMD EPYC).", "r²SCAN response to a field in VASP, 4 runs (99 to 101 atoms): 658 to 1,779 s each on 16 vCPUs (AMD EPYC, Intel Xeon).", "r²SCAN+rVV10 force constants in VASP, 4 runs (99 to 101 atoms): 385 to 731 s each on 16 vCPUs (AMD EPYC, Intel Xeon).", "r²SCAN+rVV10 elastic constants in VASP, 6 runs (99 to 101 atoms): 611 to 1,225 s each on 16 vCPUs (AMD EPYC, Intel Xeon).", "HSE06 levels in VASP, 4 runs (99 to 101 atoms): 183 to 272 s each on 16 vCPUs (AMD EPYC, Intel Xeon).", "r²SCAN optical spectrum in VASP, 4 runs (99 to 101 atoms): 450 to 734 s each on 16 vCPUs (AMD EPYC, Intel Xeon)."]}